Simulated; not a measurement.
{"formula": "CaAs2I8", "space_group": "P-1", "property": "orbital make-up of the electronic states", "method": {"name": "r²SCAN+rVV10, with Löwdin's projections of the states", "program": "our DFT code", "known_error": "In our tests on 61 crystals, our DFT code and VASP agreed within 0.05 eV on a centre and 1 point on a share nine times in ten, but another choice of orbitals often changes a share by 10 to 60% of itself, and typically moves a centre by 0.1 eV, or by 0.3 for an early metal's d and 0.7 for a metal's p."}, "notes": ["Our DFT code projects the states on free atoms' orbitals, made orthogonal by Löwdin's method, and our own script averages over energy, so counts and shares are approximate.", "A shell's centre is the mean energy of the middle 80% of its filled states, over all its element's atoms, and its marks are the means around their 10% and 90% points. Its count includes its share of the bonds, so a formally empty shell has one too.", "Energies are from the valence-band top, and states are counted down to −17 eV. A shell may have gaps between its marks, so its centre is a mean and needn't be a level. Weight in a distant band can pull a mark far out, and the centre too.", "The shares of the highest filled and the lowest empty state are means over any states that are degenerate with them. Those within 0.3 eV can differ, since a flatter band nearby can outweigh that state.", "The rest of the states lies in shells that aren't named, such as most elements' outer s, or in no orbital, as between the atoms. Most metals' empty p shells aren't projected on, so their neighbours' counts and shares take in part of that weight.", "The empty d shell of Ca is projected on for the shares, and not for the counts.", "The d shell of Ca is wide enough to take in part of the neighbours' states, so its weight in the filled states can be too high.", "These states are calculated without spin–orbit coupling, which would split I 5p.", "The remaining notes are on the crystal's structure and ground state.", "The gap of a halide in r²SCAN+rVV10 is typically 25 to 35% too narrow, by our tests.", "With spin–orbit coupling a gap in r²SCAN+rVV10 is usually too narrow, so it needn't be nearer the real one than the gap without."], "structure": {"cell": {"a": 4.302, "b": 10.036, "c": 10.012, "alpha": 95.9, "beta": 90.51, "gamma": 91.3}, "sites": [["Ca", "1a", 0, 0, 0], ["As", "2i", 0.3985, 0.2853, 0.7323], ["I", "2i", 0.0116, 0.304, 0.9477], ["I", "2i", 0.0103, 0.7839, 0.4605], ["I", "2i", 0.454, 0.5391, 0.7145], ["I", "2i", 0.484, 0.9449, 0.7806]], "relaxed_in": "r²SCAN+rVV10", "starting_structure": "a calculated one from the Alexandria database"}, "values": {"filled_shells": {"As 4s": {"electrons_per_atom": 1.9, "centre_eV": -10.15, "lower_mark_eV": -13.5, "upper_mark_eV": -3.0}, "As 4p": {"electrons_per_atom": 2.8, "centre_eV": null, "lower_mark_eV": null, "upper_mark_eV": -1.7}, "I 5p": {"electrons_per_atom": 5.2, "centre_eV": -1.4, "lower_mark_eV": -3.5, "upper_mark_eV": -0.3}}, "shares_within_0.3_eV_of_the_valence_band_top_percent": {"I 5p": 94, "As 4s": 3, "As 4p": 2, "Ca 3d": 1, "the rest": 1}, "shares_within_0.3_eV_of_the_conduction_band_bottom_percent": {"As 4p": 52, "I 5p": 39, "As 4s": 2, "Ca 3d": 1, "the rest": 7}, "shares_of_the_highest_filled_state_percent": {"I 5p": 95, "As 4s": 2, "As 4p": 2, "the rest": 1}, "shares_of_the_lowest_empty_state_percent": {"As 4p": 53, "I 5p": 39, "As 4s": 1, "the rest": 7}}, "ground_state": {"method": "r²SCAN+rVV10", "program": "our DFT code", "energy_above_hull_meV_per_atom": 23, "magnetic_order": "none"}, "notes_on_the_results": {"notes": ["Part of As 4p lies far down, among the s bands, which pull its lower mark down to −9.4 eV, and can pull its centre too, which comes out at −3.71 eV, so neither is given as a value."]}, "run_times": {"this_property": ["Our DFT code, r²SCAN+rVV10 single point with density of states, 2 runs (11 atoms, 54 k-points, 468-point k-mesh for the density of states): 1.7 to 2.4 min each on 16 vCPUs (Intel Xeon).", "Of these, the runs added for the analysis of the shells (methods run: r²SCAN+rVV10) used 39 vCPU-minutes.", "Of these, the runs added for the analysis of the band edges (methods run: r²SCAN+rVV10) used 27 vCPU-minutes.", "A calculation may also rest on runs that weren't added for it."]}}